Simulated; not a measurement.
{"material": "amorphous SiO₂/largely crystalline HfO₂ with an oxide layer of 75% Ga and 25% Sn", "family": "dipole layers between amorphous silica and largely crystalline hafnia", "design": {"dopant": "Ga", "codopant": "Sn", "share": 25}, "added_cations_1e14_per_cm2": {"Ga": 5.44, "Sn": 1.81}, "method": "Learned potentials made this structure. NEP89 quenched the two films, and PET-MAD relaxed them, and then, with every mass set to 25 u, melted the middle of the stack at 5000 K, held it at 3200 K for 4.5 ps, cooled it to 1400 K in 9 ps and then to 100 K, and relaxed it. r²SCAN at 500 eV (PAW, Γ point, dipole correction) then relaxed it for up to 12 steps, towards 0.12 eV/Å. Atoms tagged 0 stayed where the potentials put them, and those tagged 2 moved as one body. The undoped stacks' and crystalline oxides' values were calculated beforehand in the DFT code, with the same PAW files. A threshold shift is the vacuum step of a blank, which is the same stack with a layer of HfO₂, less this stack's.", "check_against_measurements": "This method missed its check: for six elements, differences between mean shifts were 0.32 V off, where 0.25 was allowed and predicting no change gives 0.44. That supports a large change's direction, and not its size. The other quantities are unchecked. No measured shift was compared for Ga. No measured shift was compared for Sn.", "limits": "There is no silicon channel, gate metal or fixed charge, and the layer was put at the interface by hand. The potentials have no explicit long-range electrostatics. PET-MAD's energies favour large dipoles more than r²SCAN's do, so it probably exaggerates differences between layers. The slab's free faces can set its gap. The melt's height is fixed by an assumed volume for each oxide, which the added thickness mostly repeats.", "note": "This is one small glass. Its step scatters from glass to glass by 0.6 to 1.2 V, depending on the layer, so only the mean of many is a prediction. A state's shares are as the DFT code divides it among the atoms, and another division would give other shares.", "zero_of_the_shifts": "The blank only adds HfO₂ to HfO₂, which should shift nothing, yet its vacuum step lies 0.26 ± 0.05 V from that of the stack with no layer, for an unknown cause. So the zero of these shifts is unsure by about that much, and those from the blank were mostly more negative than the measured ones.", "threshold_shift_of_all_cells_V": {"mean": 0.078, "standard_error": 0.067, "cells": 119, "mean_from_the_stack_with_no_layer": 0.344}, "r2SCAN": {"vacuum_step_hafnia_less_silica_eV": -1.096, "slab_gap_eV": 3.15, "highest_filled_state_shares": {"O": 0.95, "Si": 0.0, "Hf": 0.02, "Ga": 0.01, "Sn": 0.01}, "lowest_empty_state_shares": {"O": 0.57, "Si": 0.03, "Hf": 0.09, "Ga": 0.12, "Sn": 0.19}, "threshold_shift_V": -0.17, "largest_force_left_eV_per_angstrom": 0.117, "dopants": {"Ga": {"effective_coordination_number": 4.26, "oxygen_bond_angstrom": 1.886, "share_of_its_oxygens_on_Si": 0.35, "share_of_its_oxygens_on_Hf": 0.57}, "Sn": {"effective_coordination_number": 5.35, "oxygen_bond_angstrom": 2.049, "share_of_its_oxygens_on_Si": 0.2, "share_of_its_oxygens_on_Hf": 0.6}}, "Si_O_Si_bridges": 42, "oxygens_on_one_Si": 12, "O_O_bonds": 0}, "structure_from_the_learned_potentials": {"cell_angstrom": [10.5, 10.5, 29.0], "elements": "O O Si O O O O O O Si Si O Si Si Si O O O Si O O O Si O O O Si Si O O Si O O O Si O Si O O Si O O O O O Si O Si O Si Si O O Si Si Si O O O O O Si O O O O Si Si O O O O Hf O O Hf Hf O O Hf O O O Hf O O O O O O O O O Hf O O O Hf Hf O O Hf O Hf O O Hf O Hf O Hf O O O Hf O Hf Hf O O O O O Hf Hf O Hf Hf Hf Hf O O O O O O Hf O O O O Hf O O O O Ga Ga Ga O O O O Sn Sn Ga O O O O O Ga O O Ga", "tags": "011110111000001011111011111000010110111000100010011000110110111011010101211221211111222112112222112221111222212121111222221121121111112211222222111111111111111111111", "positions_angstrom": [[4.499, 5.243, 8.193], [3.361, 2.333, 11.733], [5.473, 4.798, 12.33], [7.77, 10.223, 12.248], [3.541, 8.89, 12.26], [5.368, 9.921, 8.023], [5.127, 6.23, 12.941], [8.452, 8.899, 15.766], [8.027, 7.175, 10.905], [0.792, 3.009, 8.844], [7.914, 2.068, 6.569], [8.447, 5.785, 8.703], [2.76, 0.124, 5.829], [0.438, 2.083, 6.059], [9.026, 6.09, 10.231], [2.792, 8.955, 5.416], [1.698, 7.224, 12.286], [0.78, 2.339, 12.047], [1.515, 6.139, 11.098], [0.123, 6.495, 10.301], [0.432, 8.39, 16.317], [0.823, 3.657, 5.674], [4.366, 8.664, 10.903], [6.313, 0.973, 10.037], [9.312, 8.528, 13.125], [7.038, 4.446, 12.516], [2.024, 3.123, 11.384], [3.788, 9.513, 8.217], [1.086, 4.467, 8.125], [6.609, 2.054, 5.564], [2.963, 7.455, 6.246], [4.828, 7.288, 10.173], [4.731, 3.863, 5.939], [4.792, 3.673, 13.28], [4.246, 5.82, 9.722], [4.02, 1.155, 5.411], [2.368, 8.369, 13.27], [1.103, 5.914, 17.673], [5.855, 9.255, 11.306], [8.201, 5.135, 7.246], [9.337, 1.757, 5.816], [6.716, 5.608, 6.677], [2.075, 2.933, 9.783], [8.079, 3.522, 7.273], [2.84, 0.066, 7.448], [6.01, 0.874, 8.439], [4.94, 4.764, 10.772], [5.057, 2.26, 6.097], [9.622, 5.495, 6.475], [8.533, 3.904, 12.367], [4.357, 2.152, 12.973], [3.342, 8.028, 7.724], [1.396, 0.926, 5.369], [5.08, 5.308, 6.664], [6.886, 9.083, 15.256], [9.377, 10.17, 12.834], [7.493, 1.018, 7.76], [0.833, 6.392, 14.756], [3.192, 7.986, 14.638], [1.676, 6.366, 6.263], [2.664, 6.083, 9.952], [6.403, 0.302, 11.507], [10.037, 2.494, 9.749], [4.261, 6.503, 5.866], [3.583, 9.581, 9.82], [10.06, 0.209, 11.451], [0.707, 5.04, 6.613], [9.984, 1.828, 11.232], [0.707, 1.94, 7.641], [1.236, 9.375, 13.856], [5.08, 1.998, 7.71], [5.612, 1.229, 12.52], [8.979, 4.674, 22.092], [5.357, 10.04, 19.948], [7.791, 6.989, 17.776], [3.727, 2.088, 23.198], [7.227, 2.088, 23.2], [1.965, 4.891, 19.957], [5.476, 6.037, 23.573], [0.472, 10.35, 15.586], [1.869, 0.144, 19.822], [7.104, 9.743, 18.066], [2.114, 7.533, 19.918], [8.906, 8.91, 17.928], [0.223, 8.811, 21.816], [8.98, 3.232, 23.622], [3.727, 8.81, 21.813], [1.529, 3.653, 15.977], [0.378, 2.865, 18.657], [3.731, 6.088, 21.614], [5.533, 7.372, 19.447], [7.144, 4.465, 18.212], [7.221, 8.809, 21.815], [8.972, 9.923, 22.099], [7.225, 6.09, 21.614], [8.972, 0.788, 23.572], [3.456, 5.686, 15.626], [0.518, 6.514, 19.606], [5.475, 9.927, 22.102], [7.232, 3.56, 21.806], [1.976, 3.23, 23.616], [0.005, 0.974, 19.394], [8.67, 2.154, 19.505], [5.295, 3.484, 18.29], [9.59, 7.786, 19.354], [0.227, 6.091, 21.613], [5.48, 4.676, 22.091], [5.476, 0.792, 23.579], [0.224, 7.334, 23.202], [8.842, 6.158, 15.103], [3.726, 7.334, 23.202], [5.795, 8.23, 16.166], [8.971, 8.478, 23.627], [3.194, 2.54, 18.645], [7.083, 0.886, 19.406], [3.811, 4.941, 18.072], [7.178, 6.051, 19.492], [0.225, 2.087, 23.196], [1.975, 6.035, 23.569], [3.729, 3.559, 21.804], [1.975, 0.788, 23.569], [0.223, 0.84, 21.613], [9.48, 3.919, 13.66], [5.22, 8.808, 18.053], [7.222, 7.334, 23.203], [8.927, 10.198, 19.887], [1.954, 3.994, 18.064], [1.975, 9.922, 22.097], [5.003, 6.603, 14.902], [3.709, 6.362, 19.492], [9.673, 0.506, 14.165], [5.442, 2.133, 19.794], [4.53, 2.682, 16.416], [9.204, 4.258, 16.791], [3.733, 0.84, 21.615], [1.975, 8.477, 23.625], [3.74, 0.857, 19.495], [10.096, 0.081, 17.561], [7.223, 0.84, 21.616], [0.227, 3.56, 21.802], [5.472, 8.481, 23.631], [1.979, 4.674, 22.091], [8.976, 6.037, 23.571], [5.478, 3.234, 23.617], [6.649, 8.187, 13.898], [5.462, 4.915, 19.994], [2.874, 2.333, 15.624], [9.817, 7.663, 14.81], [7.77, 5.559, 16.522], [6.188, 5.329, 15.739], [6.409, 0.113, 15.208], [1.72, 4.666, 11.803], [6.681, 1.908, 17.637], [2.16, 7.045, 16.24], [10.382, 4.683, 15.206], [9.051, 3.668, 18.563], [3.527, 7.702, 17.705], [9.098, 4.734, 11.105], [4.388, 0.105, 17.624], [1.869, 0.937, 16.198], [3.596, 1.498, 14.195], [7.508, 8.168, 12.292], [9.092, 5.072, 19.864], [8.575, 2.332, 11.874], [5.536, 1.119, 16.425]]}, "structure_after_r2SCAN": {"cell_angstrom": [10.5, 10.5, 29.0], "elements": "O O Si O O O O O O Si Si O Si Si Si O O O Si O O O Si O O O Si Si O O Si O O O Si O Si O O Si O O O O O Si O Si O Si Si O O Si Si Si O O O O O Si O O O O Si Si O O O O Hf O O Hf Hf O O Hf O O O Hf O O O O O O O O O Hf O O O Hf Hf O O Hf O Hf O O Hf O Hf O Hf O O O Hf O Hf Hf O O O O O Hf Hf O Hf Hf Hf Hf O O O O O O Hf O O O O Hf O O O O Ga Ga Ga O O O O Sn Sn Ga O O O O O Ga O O Ga", "tags": "011110111000001011111011111000010110111000100010011000110110111011010101211221211111222112112222112221111222212121111222221121121111112211222222111111111111111111111", "positions_angstrom": [[4.499, 5.243, 8.193], [3.167, 2.177, 11.8], [5.269, 4.679, 12.284], [7.699, 10.176, 12.161], [3.475, 8.863, 12.258], [5.368, 9.921, 8.023], [4.862, 6.107, 12.862], [8.129, 8.757, 15.682], [7.945, 7.17, 10.842], [0.792, 3.009, 8.844], [7.914, 2.068, 6.569], [8.447, 5.785, 8.703], [2.76, 0.124, 5.829], [0.438, 2.083, 6.059], [8.958, 6.067, 10.237], [2.792, 8.955, 5.416], [1.59, 7.236, 12.212], [0.612, 2.381, 12.047], [1.446, 6.106, 11.071], [0.051, 6.436, 10.29], [0.195, 8.264, 16.114], [0.823, 3.657, 5.674], [4.285, 8.617, 10.893], [6.255, 0.993, 10.032], [9.174, 8.465, 13.065], [6.841, 4.367, 12.392], [1.92, 3.09, 11.411], [3.788, 9.513, 8.217], [1.086, 4.467, 8.125], [6.609, 2.054, 5.564], [2.963, 7.455, 6.246], [4.748, 7.225, 10.196], [4.731, 3.863, 5.939], [4.642, 3.544, 13.262], [4.152, 5.773, 9.709], [4.02, 1.155, 5.411], [2.206, 8.399, 13.187], [0.672, 5.735, 17.472], [5.779, 9.228, 11.228], [8.201, 5.135, 7.246], [9.337, 1.757, 5.816], [6.716, 5.608, 6.677], [2.047, 2.918, 9.811], [8.079, 3.522, 7.273], [2.84, 0.066, 7.448], [6.01, 0.874, 8.439], [4.748, 4.64, 10.728], [5.057, 2.26, 6.097], [9.622, 5.495, 6.475], [8.334, 3.82, 12.292], [4.231, 2.013, 12.981], [3.342, 8.028, 7.724], [1.396, 0.926, 5.369], [5.08, 5.308, 6.664], [6.581, 8.97, 15.128], [9.302, 10.104, 12.762], [7.493, 1.018, 7.76], [0.503, 6.241, 14.58], [2.902, 7.933, 14.589], [1.676, 6.366, 6.263], [2.571, 6.065, 9.901], [6.329, 0.271, 11.471], [10.003, 2.504, 9.71], [4.261, 6.503, 5.866], [3.529, 9.554, 9.81], [9.994, 0.192, 11.402], [0.707, 5.04, 6.613], [9.876, 1.812, 11.176], [0.707, 1.94, 7.641], [1.078, 9.451, 13.681], [5.08, 1.998, 7.71], [5.502, 1.141, 12.5], [8.532, 4.503, 21.935], [4.921, 9.859, 19.79], [7.345, 6.86, 17.649], [3.28, 1.916, 23.04], [6.78, 1.917, 23.042], [1.514, 4.714, 19.797], [5.029, 5.865, 23.416], [0.221, 10.244, 15.5], [1.447, -0.032, 19.686], [6.702, 9.601, 17.929], [1.671, 7.353, 19.718], [8.496, 8.781, 17.831], [-0.224, 8.639, 21.659], [8.533, 3.06, 23.464], [3.28, 8.638, 21.656], [1.178, 3.513, 15.838], [-0.045, 2.682, 18.508], [3.284, 5.917, 21.457], [5.115, 7.217, 19.307], [6.729, 4.308, 18.076], [6.774, 8.637, 21.658], [8.525, 9.751, 21.942], [6.778, 5.918, 21.457], [8.526, 0.617, 23.415], [3.096, 5.531, 15.415], [0.084, 6.322, 19.438], [5.028, 9.755, 21.945], [6.785, 3.388, 21.649], [1.529, 3.058, 23.458], [-0.405, 0.812, 19.258], [8.252, 1.98, 19.375], [4.882, 3.323, 18.183], [9.156, 7.595, 19.22], [-0.22, 5.919, 21.456], [5.033, 4.505, 21.934], [5.029, 0.62, 23.421], [-0.223, 7.162, 23.045], [8.526, 6.053, 15.044], [3.279, 7.163, 23.045], [5.46, 8.113, 16.001], [8.524, 8.306, 23.47], [2.783, 2.372, 18.518], [6.652, 0.73, 19.263], [3.379, 4.79, 17.924], [6.748, 5.898, 19.347], [-0.222, 1.915, 23.039], [1.528, 5.863, 23.412], [3.282, 3.387, 21.647], [1.528, 0.616, 23.412], [-0.224, 0.668, 21.456], [9.183, 3.741, 13.643], [4.847, 8.651, 17.892], [6.775, 7.162, 23.046], [8.504, 10.026, 19.727], [1.546, 3.808, 17.932], [1.528, 9.75, 21.94], [4.653, 6.491, 14.794], [3.296, 6.213, 19.337], [9.458, 0.452, 14.108], [5.011, 1.957, 19.674], [4.171, 2.604, 16.326], [8.811, 4.103, 16.676], [3.286, 0.668, 21.458], [1.528, 8.306, 23.468], [3.316, 0.677, 19.335], [9.771, -0.115, 17.444], [6.776, 0.668, 21.459], [-0.22, 3.388, 21.645], [5.025, 8.309, 23.474], [1.532, 4.502, 21.934], [8.529, 5.865, 23.414], [5.031, 3.062, 23.46], [6.432, 8.118, 13.743], [5.025, 4.758, 19.843], [2.559, 2.249, 15.478], [9.518, 7.537, 14.724], [7.399, 5.424, 16.404], [5.838, 5.213, 15.593], [6.11, -0.002, 15.112], [1.692, 4.654, 11.807], [6.265, 1.755, 17.519], [1.816, 6.878, 16.078], [10.049, 4.584, 15.151], [8.616, 3.49, 18.426], [3.161, 7.529, 17.546], [8.992, 4.726, 11.133], [4.011, -0.051, 17.463], [1.584, 0.863, 16.112], [3.525, 1.315, 14.227], [7.375, 8.153, 12.2], [8.66, 4.891, 19.721], [8.415, 2.277, 11.722], [5.13, 0.995, 16.253]]}, "run_times": ["melt and quench of 2 cells with the learned potential PET-MAD, 64 runs (165 atoms): 4,170 to 7,216 s each on 4 vCPUs (AMD EPYC).", "r²SCAN relaxation, 128 runs (165 atoms): 129 to 1,462 s each on 16 vCPUs (AMD EPYC, Intel Xeon).", "HSE06 single point, 4 runs (165 atoms): 573 to 1,313 s each on 16 vCPUs (AMD EPYC, Intel Xeon)."]}